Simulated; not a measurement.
{"formula": "Hf2VFe5B2", "space_group": "P4/mbm", "property": "relaxed structure and formation energy", "method": {"name": "r²SCAN", "program": "dft", "known_error": "On magnetic metals in our tests, it missed measured formation enthalpies by 0.08 eV per atom and volumes by 2% on average. Its competing phases and elements may have used any of our builds. Put on one zero, their energies agreed within 0.13 meV per atom in nine of ten, but about one magnetic run in fifty ended in another state."}, "notes": ["A learned potential took the relaxation's first steps, and DFT finished it. No distortion of lower symmetry was looked for, except any that an order of spins or orbitals brings, so the crystal may be unstable against one.", "The values with spin–orbit coupling rest on a further run, with no atom moved and the spins started along c. All the others leave it out.", "The hull is built from a list of measured and predicted phases of these elements, in the same method. Most of those were relaxed by a learned potential and then loosely by DFT, which in a few left the potential's cell as it was.", "In our tests the cohesive energies of 22 transition metals missed by 0.4 eV per atom on average, and a compound carries its elements' errors in proportion.", "The states at the Fermi level are averaged over about 0.1 eV.", "A label such as Fe1 counts that element's sites, in the structure's order.", "Our list of phases has no other structure of this formula, so none was compared.", "r²SCAN puts the magnetic metals Cr, Fe and Co too low in energy beside many of their compounds, so one that has been made can seem unstable, most of all where that element is among its competing phases. In our tests, the formation energies of CoSb, Co₂P, Zr₂Co, HfCo₂, FeGe, FeSi and Cr₃Si lay about 0.1 to 0.2 eV per atom above measured ones, but those of Pt's alloys with Cr or Fe (CrPt₃, FePt, FePt₃ and Fe₃Pt) lay about as far below."], "caution": "Some of these results are doubtful; see the notes after them.", "structure": {"cell": {"a": 8.747, "c": 2.916}, "sites": [["Hf", "4g", 0.1757, 0.6757, 0], ["V", "2a", 0, 0, 0], ["Fe", "2c", 0, 0.5, 0.5], ["Fe", "8j", 0.0675, 0.2162, 0.5], ["B", "4g", 0.3792, 0.8792, 0]], "relaxed_in": "r²SCAN", "before_relaxation": {"source": "a calculated one from the Alexandria database", "space_group": "P4/mbm", "cell": {"a": 8.788, "c": 2.94}, "sites": [["Hf", "4g", 0.1757, 0.6757, 0], ["V", "2a", 0, 0, 0], ["Fe", "2c", 0, 0.5, 0.5], ["Fe", "8j", 0.0673, 0.2168, 0.5], ["B", "4g", 0.3791, 0.8791, 0]]}}, "values": {"formation_energy_eV_per_atom": -0.279, "energy_above_hull_meV_per_atom": 182, "cohesive_energy_eV_per_atom": 5.59, "band_gap_eV": 0.0, "states_at_fermi_level_per_eV_per_atom": 0.36, "unenhanced_sommerfeld_coefficient_mJ_per_K2_per_mol_of_atoms": 0.86, "density_g_per_cm3": 10.55, "volume_Å3_per_atom": 11.16, "magnetic_order": "ferrimagnetic", "kind_of_order_is_decided_in_this_method": false, "net_moment_μB_per_formula_unit": 0.29, "formation_energy_with_spin_orbit_eV_per_atom": -0.283, "band_gap_with_spin_orbit_eV": 0.0, "states_at_fermi_level_with_spin_orbit_per_eV_per_atom": 0.36, "dimensions_of_bonding": 3, "is_polar": false, "nearest_neighbours_Å": {"Fe–B": 2.09, "V–Fe": 2.46, "Hf–B": 2.52}, "neighbours": {"Hf": "3 B (1 at 2.52 and 2 at 2.64 Å), 10 Fe (2 at 2.62, 4 at 2.70 and 4 at 2.75 Å), 2 Hf at 2.92 Å and 2 V at 3.23 Å", "V": "8 Fe at 2.46 Å, 2 V at 2.92 Å and 4 Hf at 3.23 Å", "Fe1": "4 B at 2.09 Å, 6 Fe (4 at 2.55 and 2 at 2.92 Å) and 4 Hf at 2.62 Å", "Fe2": "2 B at 2.09 Å (88° apart), 2 V at 2.46 Å, 6 Fe at 2.55 to 2.92 Å and 4 Hf (2 at 2.70 and 2 at 2.75 Å)", "B": "6 Fe at 2.09 Å and 3 Hf (1 at 2.52 and 2 at 2.64 Å)"}, "lowest_mixture_of_other_formulas": [{"formula": "HfFe5", "space_group": "F-43m", "share_of_atoms": 0.4, "formation_energy_eV_per_atom": -0.133, "structure_is_by_analogy": true}, {"formula": "HfFe2", "space_group": "Fd-3m", "share_of_atoms": 0.25, "formation_energy_eV_per_atom": -0.256, "structure_is_from": "the Materials Project"}, {"formula": "VB", "space_group": "Cmcm", "share_of_atoms": 0.2, "formation_energy_eV_per_atom": -0.917, "structure_is_from": "the Materials Project"}, {"formula": "HfB2", "space_group": "P6/mmm", "share_of_atoms": 0.15, "formation_energy_eV_per_atom": -1.07, "structure_is_from": "the Materials Project"}], "energy_above_that_mixture_meV_per_atom": 182}, "notes_on_the_results": {"notes": ["The formation energy is relative to hcp Hf, bcc V, ferromagnetic bcc Fe and α-rhombohedral B.", "The magnetic order is undecided, since the lowest states are too close to rank with confidence. DFT often gives a metal weak moments that the real one lacks, so this one's may not be real."]}, "run_times": {"relaxation_and_ground_state": ["The learned potential PET-OMat, first guess at the structure, which DFT may not use (20 atoms): 9 s on 4 vCPUs (AMD EPYC).", "r²SCAN single point, 2 runs (20 atoms): 24 s (224 k-points, light settings) and 36 s (40 k-points, spin-polarised) on 4 vCPUs (Intel Xeon).", "r²SCAN single point, 17 runs: from 8 s (20 atoms, 384 k-points) to 1.9 min (40 atoms, 128 k-points, spin-polarised, light settings) on 16 vCPUs, summing to 9.8 min.", "r²SCAN relaxation, 2 runs (20 atoms, spin-polarised): 29 s (144 k-points, 8 steps) and 37 s (162 k-points, 6 steps) on 16 vCPUs.", "r²SCAN single point, 2 runs (20 atoms, spin-polarised, light settings): 42 s (162 k-points) and 62 s (180 k-points) on 16 vCPUs.", "r²SCAN single point with band energies (20 atoms, 384 k-points, bands at 125 k-points, spin-polarised): 43 s on 16 vCPUs (AMD EPYC).", "r²SCAN single point with density of states (20 atoms, 108 k-points, 864-point k-mesh for the density of states, spin-polarised): 31 s on 16 vCPUs (Intel Xeon).", "r²SCAN+SOC single point with density of states (20 atoms, 108 k-points, 864-point k-mesh for the density of states): 2.8 min on 16 vCPUs (Intel Xeon).", "Together these used 4.5 vCPU-hours."]}}